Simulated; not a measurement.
{"formula": "Na3DyBr6", "space_group": "R3", "property": "refractive index and optical absorption", "method": {"name": "r²SCAN+rVV10 by independent particles, moved to HSE06's gap, without excitons, local fields, phonons or spin–orbit coupling", "program": "our DFT code", "known_error": "We have no test with 4f electrons held in the core, and in our tests on 54 other crystals with direct gaps over 1.2 eV, it missed the refractive index measured below the gap by 3% on average."}, "notes": ["The 4f electrons of Dy are held in the core, so every transition from or to them is missing, and the real crystal can absorb light below these onsets.", "The onsets rest on HSE06's gap, which is too narrow in such halides, and leave out excitons, which lower a real edge and so take back part of that error. In our tests on five, that gap lay from 1.5 eV under the measured edge of absorption to 0.3 above it.", "Coordinates of k are in the reciprocal axes of the conventional cell.", "The remaining notes are on the crystal's structure and ground state.", "Dy is calculated as trivalent, with its 4f electrons held in the core, so their moment and levels are left out. Its PAW file is pslibrary's, regenerated with an added f projector that was set by agreement with VASP.", "The gap in r²SCAN+rVV10 is usually too narrow, but the 4f levels that are left out, above all Pr's and Tb's, can really lie inside a wide gap, and make the real one narrower still."], "caution": "The crystal's structure or ground state is in some doubt; see the notes after the results.", "structure": {"cell": {"a": 7.254, "c": 19.678}, "sites": [["Na", "3a", 0, 0, 0], ["Na", "3a", 0, 0, 0.1941], ["Na", "3a", 0, 0, 0.4932], ["Dy", "3a", 0, 0, 0.687], ["Br", "9b", -0.0032, 0.3585, 0.4296], ["Br", "9b", 0.0314, 0.6694, 0.2652]], "relaxed_in": "r²SCAN+rVV10", "starting_structure": "a guess, made by putting other elements into another crystal's structure, and relaxing or resizing it with learned potentials"}, "values": {"refractive_index_at_long_wavelengths": 1.75, "electronic_permittivity": 3.06, "refractive_index_at_589_nm": 1.78, "birefringence_at_long_wavelengths": 0.001, "birefringence_at_589_nm": 0.001, "abbe_number": 32, "onset_of_direct_absorption_at_1_per_μm_eV": 5.88, "onset_above_band_gap_eV": 0.13, "onset_of_direct_absorption_at_10_per_μm_eV": 5.93, "direct_absorption_at_589_nm_per_μm": 0, "efficiency_of_an_ideal_solar_cell_0.5_μm_thick_by_direct_absorption_percent": 0.0}, "ground_state": {"method": "r²SCAN+rVV10", "program": "our DFT code", "energy_above_hull_meV_per_atom": 6, "magnetic_order_without_4f_moments": "none"}, "notes_on_the_results": {"notes": ["Every transition is moved up by 0.76 eV, which makes the least direct gap 5.87 eV, as in HSE06. The band gap in HSE06 is 5.74 eV, and without phonons nothing is absorbed between the two.", "The transition across r²SCAN+rVV10's least direct gap, at the zone-boundary point k = (0, 0.5, 1), is weak: its Kane energy 2|p|²/m is 0.11 eV, as a mean over polarisations (0.04 across c and 0.26 along c). The first transition at that point whose mean Kane energy is 1 eV or more lies 0.38 eV higher. But absorption is strong just above that gap, so the transition across the least direct gap doesn't describe the edge.", "The polarisations' onsets lie close together: their spread, from where one reaches 1 per μm to where all do, is 0.02 eV.", "Up to 13 eV, the mean ε₂, smoothed by 0.1 eV, has peaks of 4.9 at 6.4 eV, 4.5 at 8.8 eV and 3.7 at 11.6 eV.", "The remaining notes are on the crystal's structure and ground state.", "Learned potentials relaxed some other structures of this formula and put them higher, and DFT didn't calculate them, so one may still be lower."]}, "run_times": {"this_property": ["Our DFT code, HSE06 single point with band energies (10 atoms, 25 k-points, bands at 3 k-points): 45 s on 16 vCPUs (Intel Xeon).", "Our DFT code, r²SCAN+rVV10 single point with independent-particle optics (10 atoms, 4×4×4 k-mesh, 98 bands, k·p interpolation between the k-points): 55 s on 4 vCPUs (Intel Xeon).", "Our DFT code, r²SCAN+rVV10 single point with independent-particle optics (10 atoms, 4×4×4 k-mesh, 1 k-point for the optics, 35 empty bands): 56 s on 4 vCPUs (Intel Xeon).", "Together these used 19 vCPU-minutes."]}}